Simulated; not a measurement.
{"formula": "SrMgGa3", "space_group": "I-4m2", "property": "plasma frequency and Fermi velocity", "method": {"name": "r²SCAN", "program": "The DFT code and BoltzTraP2 26.3.1", "known_error": "In our tests on 28 metals, its plasma frequencies missed the measured ones by 13% in the median and were mostly too high, most of all in the magnets Fe and FeSn, at 1.7 and 2.6 times the measured."}, "notes": ["BoltzTraP2 interpolated the bands from 180 irreducible k-points. The sums over the Fermi surface are at 300 K, without spin–orbit coupling. The plasma frequency is Drude's, unscreened. All electrons are taken to have one mean free path λ, which isn't calculated. Correlations that make electrons heavier are left out."], "structure": {"cell": {"a": 4.38, "c": 11.451}, "sites": [["Sr", "2a", 0, 0, 0], ["Mg", "2c", 0, 0.5, 0.25], ["Ga", "2d", 0, 0.5, 0.75], ["Ga", "4e", 0, 0, 0.3892]], "relaxed_in": "r²SCAN", "starting_structure": "a calculated one from the Open Quantum Materials Database"}, "values": {"plasma_frequency_eV": 4.54, "rms_fermi_velocity_1e5_m_per_s": 8.47, "resistivity_times_mean_free_path_1e-16_ohm_m2": 20.9, "lowest_plasma_frequency_eV": 3.53, "highest_plasma_frequency_eV": 4.97, "resistivity_times_mean_free_path_along_best_axis_1e-16_ohm_m2": 17.8, "resistivity_times_mean_free_path_along_worst_axis_1e-16_ohm_m2": 32.1}, "ground_state": {"method": "r²SCAN", "program": "dft", "energy_above_hull_meV_per_atom": 0, "magnetic_order": "none"}, "notes_on_the_results": {"notes": ["The plasma frequency is 4.97 eV in the ab plane and 3.53 along c, with a root mean square of 4.54. On their own k-mesh, these sums have 0.24 states per eV and atom at the Fermi level.", "The resistivity times λ is 17.8 × 10⁻¹⁶ Ω m² in the ab plane and 32.1 along c, with a harmonic mean of 20.9."]}, "run_times": {"this_property": ["r²SCAN single point with band energies, 3 runs (5 atoms, 400 k-points): from 14 s (bands at 87 k-points) to 28 s (bands at 320 k-points) on 4 vCPUs (AMD EPYC), summing to 63 s.", "BoltzTraP2, band interpolation and Boltzmann transport, 2 runs (5 atoms, 3 bands): 9 s (87 irreducible k-points) and 11 s (180 irreducible k-points) on 4 vCPUs (Intel Xeon).", "Together these used 5.5 vCPU-minutes."]}}